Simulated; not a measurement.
{"formula": "La2MgCu4Ga3", "space_group": "P-4m2", "property": "electric field gradients and quadrupole couplings", "method": {"name": "r²SCAN", "program": "dft", "known_error": "In our tests on 74 crystals, 83 quadrupole couplings of various elements lay typically 10% from the measured ones, and within 25% four times in five, though small ones can be far off."}, "notes": ["The gradients are for atoms at rest. Vzz is the tensor's principal value of largest size. A coupling is the size of eQVzz/h, for the isotope's tabulated quadrupole moment Q (Stone, IAEA, INDC(NDS)-0833, 2021). A site's number counts its element's sites in the structure's order."], "caution": "Some of these results are doubtful; see the notes after them.", "structure": {"cell": {"a": 4.352, "c": 9.972}, "sites": [["La", "2g", 0, 0.5, 0.2661], ["Mg", "1a", 0, 0, 0], ["Cu", "1c", 0.5, 0.5, 0.5], ["Cu", "1d", 0, 0, 0.5], ["Cu", "2g", 0, 0.5, 0.8647], ["Ga", "1b", 0.5, 0.5, 0], ["Ga", "2g", 0, 0.5, 0.6229]], "relaxed_in": "r²SCAN", "starting_structure": "a calculated one from the Alexandria database"}, "values": {"sites": {"La": {"Vzz_1e21_V_per_m2": 7.28, "asymmetry": 0.3, "isotope": "139La", "quadrupole_coupling_size_MHz": 36.2, "highest_NQR_line_MHz": 7.69}, "Mg": {"Vzz_1e21_V_per_m2": 1.01, "asymmetry": 0.0, "isotope": "25Mg", "quadrupole_coupling_size_MHz": 4.87, "highest_NQR_line_MHz": 1.46}, "Cu1": {"Vzz_1e21_V_per_m2": 0.87, "asymmetry": 0.0, "Vzz_axis": "along c", "isotope": "63Cu", "quadrupole_coupling_size_MHz": 4.63, "highest_NQR_line_MHz": 2.32}, "Cu2": {"Vzz_1e21_V_per_m2": 0.67, "asymmetry": 0.0, "Vzz_axis": "along c", "isotope": "63Cu", "quadrupole_coupling_size_MHz": 3.55, "highest_NQR_line_MHz": 1.78}, "Cu3": {"Vzz_1e21_V_per_m2": 3.55, "asymmetry": 0.62, "Vzz_axis": "at right angles to c", "isotope": "63Cu", "quadrupole_coupling_size_MHz": 18.9, "highest_NQR_line_MHz": 10.0}, "Ga1": {"Vzz_1e21_V_per_m2": 0.35, "asymmetry": 0.0, "isotope": "69Ga", "quadrupole_coupling_size_MHz": 1.43, "highest_NQR_line_MHz": 0.713}, "Ga2": {"Vzz_1e21_V_per_m2": 0.97, "asymmetry": 0.35, "isotope": "69Ga", "quadrupole_coupling_size_MHz": 4.02, "highest_NQR_line_MHz": 2.05}}}, "ground_state": {"method": "r²SCAN", "program": "dft", "energy_above_hull_meV_per_atom": 58, "magnetic_order": "none"}, "notes_on_the_results": {"notes": ["At Cu2, a coarser mesh of k-points changes the gradient by 14%.", "By Löwdin's projections, Cu1's d orbitals hold 9.69 electrons, and dxy + dx²−y² − (dxz + dyz)/2 − dz² is +0.02, with z along the axis of Vzz; Cu2's d orbitals hold 9.69 electrons, and dxy + dx²−y² − (dxz + dyz)/2 − dz² is +0.01, with z along the axis of Vzz; Cu3's d orbitals hold 9.73 electrons, and dxy + dx²−y² − (dxz + dyz)/2 − dz² is −0.03, with z along the axis of Vzz. These counts move charge from anions to cations, so they compare only between sites with like neighbours, and to about 0.03 electron. A positive imbalance makes Vzz more positive, but uneven p orbitals, which aren't counted, often outweigh it.", "At La, Mg, Ga1 and Ga2, a coarser mesh of k-points may change the gradient by up to a quarter, or by 0.04 × 10²¹ V/m² where it is small."]}, "run_times": {"this_property": ["r²SCAN single point with electric field gradients (10 atoms, 2,028 k-points): 20 s on 16 vCPUs (AMD EPYC).", "r²SCAN single point with electric field gradients (10 atoms, 968 k-points): 51 s on 4 vCPUs (AMD EPYC).", "r²SCAN single point (10 atoms, 486 k-points): 36 s on 4 vCPUs (AMD EPYC).", "Together these used 11 vCPU-minutes."]}}